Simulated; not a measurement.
{"formula": "Co3Ir", "space_group": "Pmm2", "property": "optical response and colour of a metal", "method": {"name": "r²SCAN", "program": "dft", "known_error": "In our tests on 21 metals, its reflectance near 633 nm missed the measured one by 4 percentage points in the median, but by 19 to 28 in copper, TiN and AuAl₂, and in an earlier test by 38 in VN."}, "notes": ["The spectrum is that of independent particles, without local fields or spin–orbit coupling. The free electrons' damping isn't calculated, but taken as 0.1 eV. The transitions between bands are smeared by 0.1 eV, and their lifetimes, which would smooth peaks and dips, are left out.", "A reflectance is a flat surface's at normal incidence, and the colour is that of its mirror reflection in daylight. They and ε are means over polarisations. The film is free-standing and has that mean ε, and the sunlight is AM1.5G. The sphere is far smaller than the wavelength, and a value for a range is a mean over photon energy.", "These are the figures of the magnetic order that is given, and can change much with that order. The plasma energy and colour can be far off if the moments are false.", "The lowest plasmon is taken as the first energy at which ε₁ rises through zero with an ε₂ under 2, or under 5 if that zero is sharp. The strongest peak of energy loss can lie far higher. Over 8 eV ε₁ often grazes zero, so the plasmon can be many eV wide, and another zero could have counted. Its energy hasn't been tested against measurement.", "The remaining notes are on the crystal's structure and ground state.", "r²SCAN puts the magnetic metals Cr, Fe and Co too low in energy beside many of their compounds, so one that has been made can seem unstable, most of all where that element is among its competing phases.", "r²SCAN can give a metal moments that are too large, or that the real one lacks, and can choose the wrong order."], "caution": "The crystal's structure or ground state is in some doubt; see the notes after the results.", "structure": {"cell": {"a": 2.62, "b": 4.111, "c": 4.383}, "sites": [["Co", "1a", 0, 0, 0], ["Co", "1b", 0, 0.5, 0.3378], ["Co", "1c", 0.5, 0, 0.4806], ["Ir", "1d", 0.5, 0.5, 0.837]], "relaxed_in": "r²SCAN", "starting_structure": "a calculated one from the Alexandria database"}, "values": {"unscreened_plasma_energy_of_free_electrons_eV": 5.58, "least_unscreened_plasma_energy_over_polarisations_eV": 5.12, "polarisation_of_plasmon_and_onset": "along a", "lowest_plasmon_eV": 20.91, "interband_onset_eV": null, "reflectance_percent": {"450 nm": 68, "550 nm": 66, "633 nm": 67, "650 nm": 68}, "permittivity_at_633_nm": {"ε1": -8.8, "ε2": 37}, "interband_ε2": {"0.5 eV": 59, "0.75 eV": 41, "1 eV": 36, "1.25 eV": 38, "1.5 eV": 50, "2 eV": 35, "3 eV": 18, "5 eV": 6.5}, "plasmonic_quality_−ε1/ε2_at_633_nm": 0.24, "colour_CIELAB": {"L*": 85, "a*": 0, "b*": -1, "C*": 1}, "sunlight_absorbed_by_an_opaque_piece_percent": 32, "daylight_through_a_10_nm_film_percent": 12, "width_of_hyperbolic_range_eV": 0.0, "absorption_of_a_small_sphere_in_water_um2_per_um3": {"400 to 700 nm": 9.2, "700 to 1350 nm": 3.2}, "mean_interband_ε2_from_800_to_2500_nm": 42}, "ground_state": {"method": "r²SCAN", "program": "dft", "energy_above_hull_meV_per_atom": 31, "magnetic_order": "ferromagnetic"}, "notes_on_the_results": {"notes": ["The free electrons' plasma energy is 5.58 eV (6.1 along a, 5.5 along b and 5.1 along c). The plasmon is given for light polarised along a, where the crystal conducts best. That polarisation's ε₁ first rises through zero at 1.19 eV, but with an ε₂ of 44 that is too damped to count as a plasmon. The lowest zero that is sharp, or has little loss, is the plasmon at 20.91 eV.", "Up to 8 eV, the mean ε₂ of the transitions between bands has a local peak of 51 at 1.6 eV. For light polarised along a, the ε₂ of the transitions between bands is already over 1 at 0.3 eV, the lowest energy that is looked at, so no onset is given. A clear window, in which it stays under 1 just above the plasmon, is looked for only where the plasmon lies under 5 eV.", "At 633 nm, depending on the polarisation, it reflects 70% along a, 67% along b and 65% along c, a contrast of 5 points.", "The absorption of a small sphere of it in water has no strong, clear peak between 0.5 and 5 eV, but rises to 78 μm² per μm³ by 5 eV. The sphere's plasmon needs ε₁ near −3.5 and a small ε₂.", "From 7.47 eV to 7.66 eV, ε₁ is negative for one polarisation and positive for another, and that is the widest of several such stretches. But to count as hyperbolic it has to be larger in size than ε₂ in both, and no such range is 0.05 eV wide. Within that stretch it comes nearest at 7.56 eV, where ε is 0.25 + 3.8i along a, −0.25 + 4.1i along b and −0.87 + 3.7i along c.", "The remaining notes are on the crystal's structure and ground state.", "Another structure of this formula, one built by analogy with a form of Mn₃Ir, in space group P6_3/mmc, lies 15 meV per atom below the crystal."]}, "run_times": {"this_property": ["r²SCAN single point with independent-particle optics (4 atoms, 4,356 k-points, 37 empty bands, spin-polarised): 11 min on 16 vCPUs (AMD EPYC)."]}}